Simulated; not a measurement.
{"material": "amorphous Al₆₁Hf₃₉ oxide", "nominal_atomic_percent": {"Al": 22.63, "Hf": 14.47, "O": 62.89}, "how_its_cells_were_made": "The learned potential PET-MAD-S 1.6 cooled 6 melts of about 97 atoms (starting temperature 3900 to 4400 K) at 85 to 97 K/ps, with its pressure corrected to DFT's, to 45% of their starting temperature, and then to 300 K in a few ps. VASP, in r²SCAN+rVV10 without spin, then relaxed each glass's atoms and volume at 0 K. Springs kept the hot anions from pairing. So fast a quench leaves more disorder than a real glass has, and the composition may really crystallise or unmix.", "cells": 6, "density": {"method": "The volume that VASP's r²SCAN+rVV10 gave after the learned potential's quench.", "known_error": "It was 4% from the measured density (root mean square) in 45 oxide glasses and dense films.", "g_per_cm3": 6.1}, "thermal_conductivity": {"method": "Calculated by the harmonic theory of Allen and Feldman, in r²SCAN+rVV10 without spin, by our plane-wave PAW DFT code. That relaxed each cell's atoms again at its volume, to 0.003 eV/Å, and found its force constants by perturbation theory, at 500 eV and Γ. They were interpolated to 4×4×4 wavevectors, with the long-ranged forces of the Born charges. A mode's diffusivity sums its couplings to the others by the heat flux, and we gave that sum's delta function a Gaussian's standard deviation of 1.4 meV, which is four spacings of the lower half of the modes. The modes have Bose–Einstein statistics, and the structure is frozen at every temperature. Anharmonicity, the long free paths of sound waves, any electrons' heat and a film's interfaces are left out.", "known_error": "It usually reads low, and it failed its check on films. For about 55 bulk oxide glasses at room temperature, it gave a median 0.8 of the measured value, and 0.65 to 1.1 for eight in ten. About a quarter of those were measured as diffusivities, which we multiplied by our own heat capacities. For 19 oxide and nitride films the median was 0.8 too, but that range was 0.5 to 1.6, and it predicted the changes between one laboratory's films no better than assuming none. In–Zn and In–Ga–Zn oxides read 0.45 to 0.75, and no oxide of Hf or Zr could be checked. Other temperatures are nearly unchecked, and the cold values can be much lower still, as Si₃N₄'s was at 100 K.", "numerical_tests": "In tests on three to fourteen oxide cells each, other k-points, a higher cutoff or HSE06 moved the value at 300 K by under 2%. Twice the atoms moved Al₂O₃'s by 2%, and SiO₂'s by −1 ± 8%. VASP's force constants, with our own sum, agreed within 3% in two cells.", "cautions": ["Some of these results are doubtful; see the notes after them."], "at_300_k_w_per_m_k": 0.965, "its_standard_error_over_the_cells": 0.01, "by_cell_at_300_k_w_per_m_k": {"1": 0.965, "2": 0.986, "3": 1.0, "4": 0.956, "5": 0.941, "6": 0.942}, "thermal_diffusivity_at_300_k_mm2_per_s": 0.386, "by_temperature_w_per_m_k": {"100 K": 0.385, "150 K": 0.588, "200 K": 0.75, "250 K": 0.873, "300 K": 0.965, "400 K": 1.08, "500 K": 1.15, "600 K": 1.19}, "notes_on_the_results": {"cautions": ["In cell 6, the Bragg reflections are near or over our limit for a glass, so there may be some crystalline order.", "In cell 2, some interpolated modes away from Γ are imaginary, and are left out."]}}, "minimum_thermal_conductivity": {"method": "Cahill and Pohl's formula, for comparison, with the speeds of sound from Voigt's averages of VASP's r²SCAN+rVV10 elastic constants. For those a learned potential proposed how the ions follow a strain.", "known_error": "For about 75 oxides and nitrides, the value at 300 K was a median 1.0 times the measured one, and 0.7 to 1.6 for eight in ten. Such cells' Young's moduli average about a fifth under the measured ones, so the speeds are probably a tenth low.", "longitudinal_and_transverse_speeds_km_per_s": [5.92, 3.15], "at_300_k_w_per_m_k": 1.1, "at_high_temperature_w_per_m_k": 1.3}, "thermodynamics": {"method": "Our harmonic sums over the same r²SCAN+rVV10 modes of our DFT code, at constant volume.", "known_error": "They weren't checked against measurements. They leave out anharmonicity, expansion, the glass transition and the configurational entropy.", "heat_capacity_j_per_g_k": {"100 K": 0.142, "150 K": 0.229, "200 K": 0.304, "250 K": 0.364, "300 K": 0.411, "400 K": 0.473, "500 K": 0.51, "600 K": 0.532}, "vibrational_entropy_at_300_k_j_per_k_and_mole_of_atoms": 16.1, "zero_point_energy_mev_per_atom": 81.2}, "vibrations": {"method": "Our sums over the same harmonic r²SCAN+rVV10 modes and Allen–Feldman diffusivities of our DFT code, with the cells pooled. A participation ratio is 1 where all atoms share a mode's energy equally.", "known_error": "They weren't checked against measurements. In four cells of various glasses, VASP's wavenumbers agreed within about 5 cm⁻¹ (root mean square). So small a cell describes the lowest band poorly, and overstates a localised mode's participation ratio.", "columns": ["per cent of the modes", "their mean diffusivity in mm²/s", "per cent of the conductivity at 300 K", "their mean participation ratio at Γ", "per cent of the infrared intensity at Γ, by the Born charges of every cell"], "by_wavenumber_per_cm": {"0 to 100": [5.9, 0.615, 13.5, 0.16, 0.6], "100 to 200": [13.8, 0.392, 19.4, 0.28, 3.6], "200 to 300": [13.8, 0.403, 18.5, 0.44, 9.0], "300 to 400": [14.5, 0.4, 17.4, 0.44, 15.4], "400 to 500": [13.4, 0.368, 12.7, 0.41, 16.1], "500 to 600": [11.9, 0.323, 8.4, 0.37, 17.7], "600 to 700": [9.7, 0.281, 4.8, 0.31, 16.4], "700 to 800": [8.2, 0.269, 3.1, 0.25, 11.0], "800 to 900": [6.3, 0.241, 1.7, 0.18, 7.2], "900 to 1000": [2.3, 0.177, 0.4, 0.08, 2.9], "1000 to 1100": [0.2, 0.037, 0.0, 0.03, 0.2]}}, "dielectric_response": {"method": "Perturbation theory in r²SCAN+rVV10 by our DFT code, on a shifted 2×2×2 mesh, with the ions' part from the harmonic modes at Γ. One soft mode can dominate that part in a cell, so these are medians over every cell.", "known_error": "These weren't themselves checked against measurements. In 356 oxide cells both constants were a median 2% above those of a method in VASP, whose static constant erred by about 25% against measured oxides. That one was 1.6 to 1.8 times too high for five of nine films with much La or Zr, and only 0.4 to 0.6 of the four highest measured constants, those of Nb₂O₅, SrTa₂O₆, LaLuO₃ and a bismuth borate.", "electronic_dielectric_constant": 3.47, "static_dielectric_constant": 12.5, "mean_born_charges_e": {"Al": 2.9, "Hf": 4.71, "O": -2.13}}, "run_times": ["r²SCAN+rVV10 relaxation, perturbation theory with a field and Allen–Feldman sums in our DFT code, 6 runs (97 atoms): 458 to 649 s each on 16 vCPUs (AMD EPYC)."]}